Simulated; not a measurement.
{"formula": "RbIO4", "space_group": "I4_1/a", "property": "phonon spectrum", "method": {"name": "harmonic phonons by finite displacements in r²SCAN", "program": "The DFT code for the forces and phonopy 4.13 for the interpolation, with our own scripts for the force constants and sums", "known_error": "In our tests of r²SCAN on insulators without moments, the highest optical frequency at Γ, without any longitudinal shift, was typically 1.3% from the measured one (91 crystals) and the entropy at 298 K 1.2% (62), with nine in ten within about 6 and 4%, but one soft polar mode was 30% too low."}, "notes": ["The force constants are from frozen waves at 4 distinct wavevectors, on a superlattice that is at least 11 Å across.", "The LO–TO splitting is from Born charges and ε∞ found by perturbation theory with r²SCAN.", "The optical frequencies at Γ are without the shift of the longitudinal modes.", "The sums over the modes are given whether or not the crystal survives to each temperature, and leave out anharmonicity and thermal expansion.", "An instability between the calculated wavevectors could be missed, as could a weak one to a uniform strain.", "The Debye temperature is that of a Debye spectrum with the same mean frequency, and can lie far from the usual one, which rests on the sound waves.", "The dispersion's lines are in the reciprocal axes of the conventional cell, and run from Γ up to the wave that doubles the primitive cell. A point with * is interpolated, which is least sure for the lowest branches, and can make a real mode imaginary. At ζ = 0 the longitudinal modes have their shift for that direction.", "Wavevectors q are in the reciprocal axes of the conventional cell.", "The values leave out spin–orbit coupling.", "The remaining notes are on the crystal's structure and ground state.", "The gap in r²SCAN is typically 20 to 30% too narrow, by our tests."], "structure": {"origin_choice": 2, "cell": {"a": 5.954, "c": 12.894}, "sites": [["Rb", "4a", 0, 0.25, 0.125], ["I", "4b", 0, 0.25, 0.625], ["O", "16f", 0.1263, 0.0386, 0.7027]], "relaxed_in": "r²SCAN", "starting_structure": "a measured one from the Crystallography Open Database"}, "values": {"has_imaginary_modes": false, "highest_frequency_cm-1": 884, "optical_frequencies_at_gamma_cm-1": [53, 72, 72, 81, 81, 87, 87, 97, 106, 109, 109, 121, 129, 150, 150, 253, 266, 282, 290, 300, 300, 309, 321, 321, 330, 812, 814, 843, 848, 848, 853, 853, 860], "highest_longitudinal_frequency_at_gamma_cm-1": 884, "frequencies_at_zone_boundary_cm-1": {"q = (0, 0, 1)": [35, 35, 55, 55, 65, 65, 74, 74, 91, 91, 95, 95, 122, 122, 122, 122, 139, 139, 264, 264, 298, 298, 298, 298, 324, 324, 327, 327, 813, 813, 843, 843, 858, 858, 869, 869], "q = (1/2, 1/2, 0)": [43, 43, 50, 50, 62, 62, 75, 75, 87, 87, 99, 99, 113, 113, 131, 131, 143, 143, 267, 267, 272, 272, 297, 297, 327, 327, 333, 333, 813, 813, 848, 848, 859, 859, 861, 861], "q = (1/2, 0, 1/2)": [44, 45, 51, 59, 60, 73, 75, 84, 85, 93, 97, 99, 110, 122, 122, 129, 138, 152, 262, 263, 276, 286, 300, 304, 313, 323, 333, 336, 812, 813, 846, 848, 849, 855, 858, 880]}, "dispersion_cm-1": {"(ζ, 0, 0)": {"ζ = 0": [0, 0, 0, 53, 72, 72, 81, 87, 87, 96, 97, 106, 109, 120, 121, 129, 150, 150, 253, 266, 282, 290, 300, 309, 321, 321, 329, 330, 812, 814, 843, 848, 848, 853, 860, 884], "ζ = 1/2*": [45, 48, 49, 56, 67, 68, 77, 80, 86, 92, 98, 98, 110, 122, 122, 133, 138, 149, 262, 262, 276, 286, 301, 304, 315, 323, 332, 336, 812, 813, 845, 849, 852, 853, 857, 880], "ζ = 1": [35, 35, 55, 55, 65, 65, 74, 74, 91, 91, 95, 95, 122, 122, 122, 122, 139, 139, 264, 264, 298, 298, 298, 298, 324, 324, 327, 327, 813, 813, 843, 843, 858, 858, 869, 869]}, "(ζ, ζ, 0)": {"ζ = 0": [0, 0, 0, 53, 72, 72, 81, 87, 87, 96, 97, 106, 109, 120, 121, 129, 150, 150, 253, 266, 282, 290, 300, 309, 321, 321, 329, 330, 812, 814, 843, 848, 848, 853, 860, 884], "ζ = 1/4*": [21, 35, 50, 58, 66, 69, 77, 84, 84, 94, 101, 102, 113, 115, 119, 132, 145, 150, 259, 264, 280, 280, 297, 303, 325, 327, 328, 332, 812, 814, 843, 852, 853, 855, 857, 876], "ζ = 1/2": [43, 43, 50, 50, 62, 62, 75, 75, 87, 87, 99, 99, 113, 113, 131, 131, 143, 143, 267, 267, 272, 272, 297, 297, 327, 327, 333, 333, 813, 813, 848, 848, 859, 859, 861, 861]}, "(0, 0, ζ)": {"ζ = 0": [0, 0, 0, 53, 72, 72, 81, 81, 87, 87, 106, 109, 109, 111, 121, 129, 150, 150, 266, 269, 282, 290, 300, 300, 321, 321, 330, 334, 812, 814, 848, 848, 853, 853, 860, 878], "ζ = 1/2*": [24, 24, 32, 64, 64, 64, 78, 78, 90, 90, 98, 104, 116, 116, 121, 126, 145, 145, 261, 273, 284, 297, 299, 299, 322, 322, 328, 332, 813, 813, 845, 845, 856, 856, 863, 875], "ζ = 1": [35, 35, 55, 55, 65, 65, 74, 74, 91, 91, 95, 95, 122, 122, 122, 122, 139, 139, 264, 264, 298, 298, 298, 298, 324, 324, 327, 327, 813, 813, 843, 843, 858, 858, 869, 869]}}, "density_of_states": {"bin_width_cm-1": 50, "percent_of_modes": [7, 24, 18, 1, 0, 14, 14, 0, 0, 0, 0, 0, 0, 0, 0, 0, 11, 11]}, "mean_frequency_cm-1": 316, "mean_frequency_by_element_cm-1": {"Rb": 82, "I": 227, "O": 397}, "debye_temperature_of_the_mean_frequency_K": 606, "widest_gap_cm-1": 476, "branch_groups": [{"branches": 18, "range_cm-1": [0, 152], "kinetic_energy_percent": {"O": 44, "Rb": 33, "I": 23}}, {"branches": 10, "range_cm-1": [253, 336], "kinetic_energy_percent": {"O": 91}}, {"branches": 2, "range_cm-1": [812, 814], "kinetic_energy_percent": {"O": 100}}, {"branches": 6, "range_cm-1": [842, 884], "kinetic_energy_percent": {"O": 84, "I": 16}}], "zero_point_energy_meV_per_atom": 58.8, "vibrational_free_energy_meV_per_atom": {"50 K": 58, "100 K": 54, "200 K": 36, "298 K": 9, "600 K": -109, "1000 K": -321}, "vibrational_entropy_J_per_K_mol_atoms": {"50 K": 4.8, "100 K": 11.8, "200 K": 22.1, "298 K": 29.5, "600 K": 44.6, "1000 K": 56.7}, "isochoric_heat_capacity_J_per_K_mol_atoms": {"50 K": 7.5, "100 K": 12.5, "200 K": 17.2, "298 K": 19.7, "600 K": 23.0, "1000 K": 24.2}, "isochoric_specific_heat_at_298_K_J_per_g_K": 0.428, "mean_on_site_force_constant_N_per_m": {"Rb": 38, "I": 995, "O": 234}, "rms_displacement_along_one_axis_at_298_K_Å": {"Rb": 0.149, "I": 0.131, "O": 0.166}, "rms_displacement_along_one_axis_at_0_K_Å": {"Rb": 0.053, "I": 0.042, "O": 0.074}, "rms_displacement_by_axis_at_298_K_Å": {"Rb": {"c": 0.144, "perpendicular to c": 0.151}, "I": {"c": 0.136, "perpendicular to c": 0.128}, "O": {"c": 0.167, "perpendicular to c": 0.166}}}, "measured": ["Measured: highest zone-centre phonon 853.3 cm⁻¹ (powder, 293 K, Raman)."], "ground_state": {"method": "r²SCAN", "program": "dft", "energy_above_hull_meV_per_atom": 93, "magnetic_order": "none"}, "notes_on_the_results": {"notes": ["The zone's boundary is listed only where a wave doubles the cell. The softest mode there has 43% of its kinetic energy on I, 30% on Rb and 27% on O, and moves the atoms mostly perpendicular to c. O moves furthest."]}, "run_times": {"this_property": ["r²SCAN single point (12 atoms, 128 k-points): 11 s on 4 vCPUs (AMD EPYC).", "r²SCAN single point, 42 runs: from 9 s (12 atoms, 128 k-points) to 23 s (24 atoms, 64 k-points) on 16 vCPUs (AMD EPYC), summing to 11 min.", "r²SCAN DFPT permittivity and Born charges with their ground state (12 atoms, 36 k-points, further k-points of its own for the field's response): 13 s on 16 vCPUs (AMD EPYC).", "phonopy, phonon spectrum and thermal properties from given force constants (12 atoms): 4 s on 4 vCPUs (AMD EPYC).", "phonopy, phonon density of states from given force constants (12 atoms): 3 s on 4 vCPUs (AMD EPYC).", "phonopy, phonon dispersion from given force constants (12 atoms): 2 s on 4 vCPUs (AMD EPYC).", "Together these used 3.1 vCPU-hours."]}}